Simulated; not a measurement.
{"formula": "Ba2MgSnS5", "space_group": "Cmc2_1", "property": "band gap", "method": {"name": "HSE06, without phonons or spin–orbit coupling, but for the values that name the coupling", "program": "dft", "known_error": "In our tests on 150 semiconductors to which it gave 1 to 4 eV, HSE06 missed the measured gap by 0.3 eV on average, and was up to about 1 eV too narrow in ionic ones."}, "notes": ["The change that spin–orbit coupling makes to the gap is from HSE06 made self-consistent with it."], "values": {"band_gap_eV": 1.26, "gap_type": "direct", "valence_top_at": "Γ", "conduction_bottom_at": "Γ", "least_direct_gap_eV": 1.26, "band_gap_with_spin_orbit_eV": 1.23, "least_direct_gap_with_spin_orbit_eV": 1.23}, "structure": {"cell": {"a": 3.997, "b": 18.593, "c": 12.55}, "sites": [["Ba", "4a", 0, 0.1267, 0], ["Ba", "4a", 0, 0.133, 0.3701], ["Mg", "4a", 0, 0.2245, 0.65], ["Sn", "4a", 0, 0.4377, 0.2373], ["S", "4a", 0, 0.0397, 0.6259], ["S", "4a", 0, 0.2941, 0.0266], ["S", "4a", 0, 0.3156, 0.2979], ["S", "4a", 0, 0.3535, 0.6817], ["S", "4a", 0, 0.4984, 0.4029]], "relaxed_in": "r²SCAN+rVV10", "starting_structure": "a calculated one from the Alexandria database"}, "ground_state": {"method": "r²SCAN+rVV10", "program": "dft", "energy_above_hull_meV_per_atom": 72, "band_gap_eV": 0.66, "band_gap_with_spin_orbit_eV": 0.64, "magnetic_order": "none"}, "run_times": {"this_property": ["HSE06 single point with band energies (18 atoms, 60 k-points, bands at 3 k-points): 36 s on 32 vCPUs (AMD EPYC).", "HSE06 single point (18 atoms, 10 k-points): 15 s on 16 vCPUs (AMD EPYC).", "HSE06+SOC single point (18 atoms, 10 k-points): 90 s on 16 vCPUs (AMD EPYC).", "Together these used 47 vCPU-minutes."]}}